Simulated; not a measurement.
{"formula": "PaNpO6", "space_group": "I4/mmm", "property": "band gap", "method": {"name": "HSE06, without phonons or spin–orbit coupling, but for the values that name the coupling", "program": "dft", "known_error": "In our three tests on gaps that end in an empty f level, HSE06 without spin–orbit coupling lay 0 to 1.1 eV above the measured optical gap."}, "notes": ["The change that spin–orbit coupling makes to the gap is from HSE06 made self-consistent with it.", "The remaining notes are on the crystal's structure and ground state.", "Few compounds of Pa have been made, so a missing competing phase is likelier than usual.", "The ground state's two gaps alone don't show whether spin–orbit coupling has inverted the bands."], "values": {"band_gap_eV": 2.69, "gap_type": "direct", "valence_top_at": "Γ", "conduction_bottom_at": "Γ", "least_direct_gap_eV": 2.69, "band_gap_with_spin_orbit_eV": 2.09, "least_direct_gap_with_spin_orbit_eV": 2.09}, "structure": {"cell": {"a": 5.95, "c": 8.374}, "sites": [["Pa", "2a", 0, 0, 0], ["Np", "2b", 0, 0, 0.5], ["O", "4e", 0, 0, 0.2358], ["O", "8h", 0.2721, 0.2721, 0]], "relaxed_in": "r²SCAN", "starting_structure": "a calculated one from the Alexandria database"}, "ground_state": {"method": "r²SCAN", "program": "dft", "energy_above_hull_meV_per_atom": 91, "band_gap_eV": 1.01, "band_gap_with_spin_orbit_eV": 0.57, "magnetic_order": "none"}, "run_times": {"this_property": ["HSE06 single point with band energies (8 atoms, 5×5×5 k-mesh, bands at 4 k-points): 47 s on 16 vCPUs (AMD EPYC).", "HSE06+SOC single point with band energies (8 atoms, 5×5×5 k-mesh, bands at 1 k-point): 2.8 min on 16 vCPUs (AMD EPYC).", "Together these used 57 vCPU-minutes."]}}